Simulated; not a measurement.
{"series": "A metal's adatom takes a ligand from the terrace and desorbs (the metal and its face: Ru on Ru(0001); the atoms of that element that it already has: 1; its other ligands, which are O atoms: 1; the atoms of that element on the cell's terrace: 1)", "what_changes": "the element that it takes", "about": "These values are gathered from the members' own records, and the series may have further members that aren't given here. A pair of members is compared in the methods that have both. The methods disagree on it if two put it in opposite orders, each by more than any stated margin, and it's otherwise too close to tell if one is within that margin. Signs are counted likewise. A percentage is null where the mean size is within the margin. Agreement between methods doesn't show that they're right.", "quantities": [{"quantity": "the barrier to the ligand's uptake, from the lowest earlier minimum, in eV", "methods_and_checks": ["Plane-wave PAW DFT on slabs in the DFT code, with no zero-point terms. A learned potential proposed the structures, r²SCAN+rVV10 converged them, and any other method is a single point on those. This sort of step hasn't been checked against measurements. In a related check of 14 measured bonds of H, O, Cl and I atoms to metals, r²SCAN+rVV10 overbound by a mean 12% (28% in the four with a halogen), where RPBE erred by 5%. RPBE has no dispersion term, so can put a state that dispersion binds, as it does a large adsorbed molecule, far too high. The methods' agreement is therefore also counted without it. Each member's path starts from just one arrangement. So a difference of several tenths of an eV, or as much as a barrier itself, may only reflect the side from which the ligand comes, or a missed path."], "members": [{"member": "F", "note": "Its own record lists a doubt. ", "r²SCAN+rVV10": 0.43, "rev-vdW-DF2": 0.42, "RPBE": 0.49}, {"member": "Cl", "note": "Its own record lists a doubt. At the path's end the new bond is only partly formed, at 2.91 Å. From there r²SCAN+rVV10 finds no further rise on the way to the bound product, at 2.49 Å, which lies 0.01 eV lower, or 1% of the barrier.", "r²SCAN+rVV10": 0.98, "rev-vdW-DF2": 0.91, "RPBE": 0.71}], "agreement": {"margin": 0.03, "all methods but RPBE": {"on_each_member's_sign": {"agree": 2, "disagree": 0}, "on_each_pair's_order": {"agree": 1, "disagree": 0}}, "all methods": {"on_each_member's_sign": {"agree": 2, "disagree": 0}, "on_each_pair's_order": {"agree": 1, "disagree": 0}}, "rev-vdW-DF2 against r²SCAN+rVV10": {"on_each_member's_sign": {"agree": 2, "disagree": 0}, "on_each_pair's_order": {"agree": 1, "disagree": 0}, "mean_difference": -0.04, "mean_absolute_difference_as_percent_of_the_mean_size": 5.7, "mean_absolute_difference_in_changes_between_members_as_percent_of_their_mean_size": 10.9}, "RPBE against r²SCAN+rVV10": {"on_each_member's_sign": {"agree": 2, "disagree": 0}, "on_each_pair's_order": {"agree": 1, "disagree": 0}, "mean_difference": -0.105, "mean_absolute_difference_as_percent_of_the_mean_size": 23.4, "mean_absolute_difference_in_changes_between_members_as_percent_of_their_mean_size": 60.0}}}, {"quantity": "the reaction energy of the ligand's uptake, to the lowest adsorbed product found, in eV", "methods_and_checks": ["Plane-wave PAW DFT on slabs in the DFT code, with no zero-point terms. A learned potential proposed the structures, r²SCAN+rVV10 converged them, and any other method is a single point on those. This sort of step hasn't been checked against measurements. In a related check of 14 measured bonds of H, O, Cl and I atoms to metals, r²SCAN+rVV10 overbound by a mean 12% (28% in the four with a halogen), where RPBE erred by 5%. RPBE has no dispersion term, so can put a state that dispersion binds, as it does a large adsorbed molecule, far too high. The methods' agreement is therefore also counted without it."], "members": [{"member": "F", "note": "Its own record lists a doubt.", "r²SCAN+rVV10": 0.15, "rev-vdW-DF2": 0.15, "RPBE": 0.25}, {"member": "Cl", "note": "Its own record lists a doubt.", "r²SCAN+rVV10": 0.91, "rev-vdW-DF2": 0.86, "RPBE": 0.69}], "agreement": {"margin": 0.03, "all methods but RPBE": {"on_each_member's_sign": {"agree": 2, "disagree": 0}, "on_each_pair's_order": {"agree": 1, "disagree": 0}}, "all methods": {"on_each_member's_sign": {"agree": 2, "disagree": 0}, "on_each_pair's_order": {"agree": 1, "disagree": 0}}, "rev-vdW-DF2 against r²SCAN+rVV10": {"on_each_member's_sign": {"agree": 2, "disagree": 0}, "on_each_pair's_order": {"agree": 1, "disagree": 0}, "mean_difference": -0.025, "mean_absolute_difference_as_percent_of_the_mean_size": 4.7, "mean_absolute_difference_in_changes_between_members_as_percent_of_their_mean_size": 6.6}, "RPBE against r²SCAN+rVV10": {"on_each_member's_sign": {"agree": 2, "disagree": 0}, "on_each_pair's_order": {"agree": 1, "disagree": 0}, "mean_difference": -0.06, "mean_absolute_difference_as_percent_of_the_mean_size": 30.2, "mean_absolute_difference_in_changes_between_members_as_percent_of_their_mean_size": 42.1}}}, {"quantity": "the desorption energy of the lowest adsorbed product found, in eV", "methods_and_checks": ["Plane-wave PAW DFT on slabs in the DFT code, with no zero-point terms. A learned potential proposed the structures, r²SCAN+rVV10 converged them, and any other method is a single point on those. This sort of step hasn't been checked against measurements. In a related check of 14 measured bonds of H, O, Cl and I atoms to metals, r²SCAN+rVV10 overbound by a mean 12% (28% in the four with a halogen), where RPBE erred by 5%. RPBE has no dispersion term, so can put a state that dispersion binds, as it does a large adsorbed molecule, far too high. The methods' agreement is therefore also counted without it."], "members": [{"member": "F", "note": "Its own record lists a doubt.", "r²SCAN+rVV10": 4.61, "rev-vdW-DF2": 4.37, "RPBE": 2.97}, {"member": "Cl", "note": "Its own record lists a doubt.", "r²SCAN+rVV10": 5.15, "rev-vdW-DF2": 4.78, "RPBE": 3.15}], "agreement": {"margin": 0.03, "all methods but RPBE": {"on_each_member's_sign": {"agree": 2, "disagree": 0}, "on_each_pair's_order": {"agree": 1, "disagree": 0}}, "all methods": {"on_each_member's_sign": {"agree": 2, "disagree": 0}, "on_each_pair's_order": {"agree": 1, "disagree": 0}}, "rev-vdW-DF2 against r²SCAN+rVV10": {"on_each_member's_sign": {"agree": 2, "disagree": 0}, "on_each_pair's_order": {"agree": 1, "disagree": 0}, "mean_difference": -0.305, "mean_absolute_difference_as_percent_of_the_mean_size": 6.3, "mean_absolute_difference_in_changes_between_members_as_percent_of_their_mean_size": 24.1}, "RPBE against r²SCAN+rVV10": {"on_each_member's_sign": {"agree": 2, "disagree": 0}, "on_each_pair's_order": {"agree": 1, "disagree": 0}, "mean_difference": -1.82, "mean_absolute_difference_as_percent_of_the_mean_size": 37.3, "mean_absolute_difference_in_changes_between_members_as_percent_of_their_mean_size": 66.7}}}, {"quantity": "the reaction energy, to the product in the gas, in eV", "methods_and_checks": ["Plane-wave PAW DFT on slabs in the DFT code, with no zero-point terms. A learned potential proposed the structures, r²SCAN+rVV10 converged them, and any other method is a single point on those. This sort of step hasn't been checked against measurements. In a related check of 14 measured bonds of H, O, Cl and I atoms to metals, r²SCAN+rVV10 overbound by a mean 12% (28% in the four with a halogen), where RPBE erred by 5%. RPBE has no dispersion term, so can put a state that dispersion binds, as it does a large adsorbed molecule, far too high. The methods' agreement is therefore also counted without it."], "members": [{"member": "F", "note": "Its own record lists a doubt.", "r²SCAN+rVV10": 4.76, "rev-vdW-DF2": 4.52, "RPBE": 3.21}, {"member": "Cl", "note": "Its own record lists a doubt.", "r²SCAN+rVV10": 6.06, "rev-vdW-DF2": 5.63, "RPBE": 3.83}], "agreement": {"margin": 0.03, "all methods but RPBE": {"on_each_member's_sign": {"agree": 2, "disagree": 0}, "on_each_pair's_order": {"agree": 1, "disagree": 0}}, "all methods": {"on_each_member's_sign": {"agree": 2, "disagree": 0}, "on_each_pair's_order": {"agree": 1, "disagree": 0}}, "rev-vdW-DF2 against r²SCAN+rVV10": {"on_each_member's_sign": {"agree": 2, "disagree": 0}, "on_each_pair's_order": {"agree": 1, "disagree": 0}, "mean_difference": -0.335, "mean_absolute_difference_as_percent_of_the_mean_size": 6.2, "mean_absolute_difference_in_changes_between_members_as_percent_of_their_mean_size": 14.6}, "RPBE against r²SCAN+rVV10": {"on_each_member's_sign": {"agree": 2, "disagree": 0}, "on_each_pair's_order": {"agree": 1, "disagree": 0}, "mean_difference": -1.89, "mean_absolute_difference_as_percent_of_the_mean_size": 34.9, "mean_absolute_difference_in_changes_between_members_as_percent_of_their_mean_size": 52.3}}}]}